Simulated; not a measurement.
{"formula": "La2AgAl3", "space_group": "P6_3/mmc", "property": "plasma frequency and Fermi velocity", "method": {"name": "r²SCAN", "program": "The DFT code and BoltzTraP2 26.3.1", "known_error": "In our tests on 28 metals, its plasma frequencies missed the measured ones by 13% in the median and were mostly too high, most of all in the magnets Fe and FeSn, at 1.7 and 2.6 times the measured."}, "notes": ["The sums over the Fermi surface are at 300 K, without spin–orbit coupling. The plasma frequency is Drude's, unscreened. All electrons are taken to have one mean free path λ, which isn't calculated. Correlations that make electrons heavier are left out."], "caution": "Some of these results are doubtful; see the notes after them.", "structure": {"cell": {"a": 5.849, "c": 9.058}, "sites": [["La", "4f", "1/3", "2/3", 0.0795], ["Ag", "2a", 0, 0, 0], ["Al", "6h", 0.8314, 0.6628, 0.25]], "relaxed_in": "r²SCAN", "starting_structure": "a calculated one from the Alexandria database"}, "values": {"plasma_frequency_eV": 3.39, "rms_fermi_velocity_1e5_m_per_s": 4.41, "resistivity_times_mean_free_path_1e-16_ohm_m2": 20.6, "lowest_plasma_frequency_eV": 3.17, "highest_plasma_frequency_eV": 3.78, "resistivity_times_mean_free_path_along_best_axis_1e-16_ohm_m2": 16.2, "resistivity_times_mean_free_path_along_worst_axis_1e-16_ohm_m2": 23.8}, "ground_state": {"method": "r²SCAN", "program": "dft", "energy_above_hull_meV_per_atom": 11, "magnetic_order": "none"}, "notes_on_the_results": {"notes": ["The plasma frequency is 3.17 eV in the ab plane and 3.78 along c, with a root mean square of 3.39. On their own k-mesh, these sums have 0.50 states per eV and atom at the Fermi level.", "The resistivity times λ is 23.8 × 10⁻¹⁶ Ω m² in the ab plane and 16.2 along c, with a harmonic mean of 20.6.", "A check of the slopes at some points suggests that the interpolation makes the plasma frequency about 5% too low."]}, "run_times": {"this_property": ["r²SCAN single point with band energies (12 atoms, 245 k-points, bands at 30 k-points): 19 s on 4 vCPUs (AMD EPYC).", "r²SCAN single point with band energies, 30 runs (12 atoms, 245 k-points): from 11 s (bands at 80 k-points) to 86 s (bands at 1,444 k-points) on 16 vCPUs (AMD EPYC), summing to 19 min.", "BoltzTraP2, band interpolation and Boltzmann transport, 6 runs (12 atoms, 8 bands): from 3 s (30 irreducible k-points) to 64 s (2,760 irreducible k-points) on 4 vCPUs (Intel Xeon), summing to 91 s.", "BoltzTraP2, band interpolation and Boltzmann transport, 2 runs (12 atoms, 8 bands): 10 min (7,623 irreducible k-points) and 29 min (15,876 irreducible k-points) on 32 vCPUs (AMD EPYC).", "Together these used 26 vCPU-hours."]}}